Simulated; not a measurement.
{"material": "amorphous SiO₂/largely crystalline HfO₂ with an oxide layer of 75% Be and 25% Sc", "family": "dipole layers between amorphous silica and largely crystalline hafnia", "design": {"dopant": "Sc", "codopant": "Be", "share": 75}, "added_cations_1e14_per_cm2": {"Be": 5.44, "Sc": 1.81}, "method": "Learned potentials made this structure. NEP89 quenched the two films, and PET-MAD relaxed them, and then, with every mass set to 25 u, melted the middle of the stack at 5000 K, held it at 3200 K for 4.5 ps, cooled it to 1400 K in 9 ps and then to 100 K, and relaxed it. r²SCAN at 500 eV (PAW, Γ point, dipole correction) then relaxed it for up to 12 steps, towards 0.12 eV/Å. Atoms tagged 0 stayed where the potentials put them, and those tagged 2 moved as one body. The undoped stacks' and crystalline oxides' values were calculated beforehand in the DFT code, with the same PAW files. A threshold shift is the vacuum step of a blank, which is the same stack with a layer of HfO₂, less this stack's.", "check_against_measurements": "This method missed its check: for six elements, differences between mean shifts were 0.32 V off, where 0.25 was allowed and predicting no change gives 0.44. That supports a large change's direction, and not its size. The other quantities are unchecked. No measured shift was compared for Be. Measured with Sc alone, in other stacks: −0.05 V for a whole film of its oxide, with fixed charge taken out (Adachi et al., ECS Transactions 11(4), 157, 2007).", "limits": "There is no silicon channel, gate metal or fixed charge, and the layer was put at the interface by hand. The potentials have no explicit long-range electrostatics. PET-MAD's energies favour large dipoles more than r²SCAN's do, so it probably exaggerates differences between layers. The slab's free faces can set its gap. The melt's height is fixed by an assumed volume for each oxide, which the added thickness mostly repeats.", "note": "This is one small glass. Its step scatters from glass to glass by 0.6 to 1.2 V, depending on the layer, so only the mean of many is a prediction. A state's shares are as the DFT code divides it among the atoms, and another division would give other shares.", "zero_of_the_shifts": "The blank only adds HfO₂ to HfO₂, which should shift nothing, yet its vacuum step lies 0.26 ± 0.05 V from that of the stack with no layer, for an unknown cause. So the zero of these shifts is unsure by about that much, and those from the blank were mostly more negative than the measured ones.", "threshold_shift_of_all_cells_V": {"mean": 0.051, "standard_error": 0.065, "cells": 128, "mean_from_the_stack_with_no_layer": 0.316}, "r2SCAN": {"vacuum_step_hafnia_less_silica_eV": -1.546, "slab_gap_eV": 4.102, "highest_filled_state_shares": {"Si": 0.04, "O": 0.94, "Hf": 0.0, "Be": 0.02, "Sc": 0.0}, "lowest_empty_state_shares": {"Si": 0.01, "O": 0.38, "Hf": 0.54, "Be": 0.0, "Sc": 0.07}, "threshold_shift_V": -0.429, "largest_force_left_eV_per_angstrom": 0.086, "dopants": {"Be": {"effective_coordination_number": 2.92, "oxygen_bond_angstrom": 1.543, "share_of_its_oxygens_on_Si": 0.6, "share_of_its_oxygens_on_Hf": 0.4}, "Sc": {"effective_coordination_number": 5.31, "oxygen_bond_angstrom": 2.118, "share_of_its_oxygens_on_Si": 0.55, "share_of_its_oxygens_on_Hf": 0.73}}, "Si_O_Si_bridges": 38, "oxygens_on_one_Si": 20, "O_O_bonds": 0}, "structure_from_the_learned_potentials": {"cell_angstrom": [10.5, 10.5, 28.0], "elements": "Si Si O O O Si O Si Si O O Si O O Si O O O O O O Si O O Si Si Si Si O O O Si O O O O Si O Si O O O O O Si O O O Si O O Si O Si O O Si O O O Si O Si O O O O O Si O Si O O O O Hf O Hf O Hf O O Hf O Hf Hf O O Hf O O O Hf O Hf O Hf O O O Hf O Hf O Hf Hf O Hf O O O O O O O O O O O O Hf O O O O Hf Hf O O Hf O O O Hf Hf Hf O Hf O O Hf O O O O Be Be Be O Sc O Be O Be Sc O O O Be O O", "tags": "01101100010001111011011010111101100111011111110010010011101000001100010021211111222212222112121221111122111221211121212122121212122221222111221111111111111111111", "positions_angstrom": [[5.265, 9.789, 6.405], [7.495, 5.8, 9.393], [6.237, 3.969, 14.573], [4.364, 3.748, 6.81], [8.538, 5.38, 10.535], [0.342, 4.851, 13.281], [2.082, 4.79, 7.461], [4.171, 7.804, 8.419], [0.012, 1.104, 7.132], [3.402, 9.687, 12.118], [4.382, 6.175, 8.138], [0.307, 8.926, 6.141], [2.952, 1.602, 7.615], [0.484, 3.247, 13.37], [8.76, 8.761, 11.428], [6.168, 9.701, 14.8], [5.201, 7.841, 12.194], [5.263, 8.869, 7.783], [9.712, 3.078, 11.04], [8.199, 5.047, 16.558], [6.665, 4.502, 8.931], [3.706, 8.162, 11.604], [1.793, 2.934, 9.342], [0.81, 10.486, 6.244], [8.608, 6.039, 15.247], [8.231, 9.89, 6.378], [0.019, 10.37, 12.933], [6.434, 6.895, 11.75], [9.486, 5.268, 14.13], [0.25, 0.96, 11.841], [0.596, 0.721, 8.63], [5.713, 8.431, 18.035], [0.305, 5.328, 11.719], [3.448, 6.298, 5.77], [4.139, 8.991, 5.479], [7.803, 7.68, 12.158], [3.85, 0.59, 11.482], [7.317, 2.12, 10.346], [2.056, 1.378, 8.948], [10.1, 8.93, 12.343], [9.242, 8.285, 9.969], [7.123, 6.486, 14.685], [6.431, 6.79, 10.128], [3.711, 1.657, 12.762], [9.925, 4.542, 10.534], [5.417, 0.499, 11.091], [1.498, 8.148, 5.35], [10.365, 4.466, 8.937], [6.956, 0.949, 11.414], [6.758, 9.815, 5.719], [2.825, 8.132, 7.56], [6.204, 3.184, 9.786], [8.307, 6.558, 8.23], [2.994, 7.885, 5.953], [3.839, 8.068, 9.983], [2.932, 0.773, 10.166], [3.177, 5.327, 14.6], [8.932, 0.849, 6.769], [2.542, 7.383, 12.333], [9.318, 9.075, 5.452], [3.603, 5.219, 7.03], [0.397, 2.699, 7.022], [4.455, 2.186, 7.417], [5.073, 0.924, 6.58], [5.268, 3.513, 11.063], [2.952, 5.08, 16.174], [5.297, 2.321, 8.816], [10.45, 8.149, 7.559], [1.056, 3.74, 8.131], [4.098, 6.645, 14.478], [9.045, 8.014, 8.389], [8.076, 9.159, 7.811], [2.237, 5.678, 22.59], [3.578, 0.108, 14.922], [9.233, 5.678, 22.587], [9.174, 8.577, 17.164], [2.689, 6.939, 18.293], [4.1, 5.473, 18.449], [5.556, 7.124, 18.988], [7.587, 0.756, 18.552], [9.226, 2.869, 22.646], [2.232, 0.428, 22.596], [0.484, 1.72, 22.224], [0.488, 0.466, 20.641], [9.302, 3.299, 17.399], [9.239, 9.557, 21.127], [9.238, 0.429, 22.598], [0.483, 3.192, 20.838], [3.985, 6.968, 22.223], [5.558, 5.554, 16.906], [5.872, 4.5, 19.066], [5.734, 8.118, 22.65], [7.286, 5.936, 18.439], [5.73, 0.427, 22.583], [2.299, 8.534, 17.184], [7.492, 0.461, 20.64], [2.236, 4.305, 21.119], [9.158, 4.598, 18.995], [2.224, 4.465, 18.903], [0.666, 2.101, 17.367], [5.846, 3.51, 16.568], [6.006, 9.795, 18.852], [9.23, 4.303, 21.121], [7.471, 5.714, 20.64], [0.427, 5.964, 18.523], [2.2, 3.409, 16.965], [7.983, 10.394, 16.756], [5.728, 4.308, 21.123], [2.237, 2.87, 22.647], [7.01, 7.902, 17.144], [2.235, 8.12, 22.649], [2.08, 9.84, 18.756], [2.165, 2.248, 15.296], [8.982, 2.221, 15.667], [7.489, 8.438, 20.838], [9.215, 9.785, 18.966], [5.73, 5.676, 22.601], [9.016, 7.035, 18.55], [3.973, 0.459, 20.635], [4.128, 3.199, 17.486], [5.736, 9.549, 21.12], [5.727, 2.868, 22.647], [0.268, 10.085, 16.704], [3.986, 8.434, 20.83], [1.622, 5.719, 14.033], [3.98, 1.718, 22.216], [5.223, 3.157, 12.954], [3.982, 3.182, 20.822], [2.181, 8.301, 15.067], [7.484, 6.967, 22.225], [0.488, 8.438, 20.828], [0.489, 5.715, 20.636], [7.477, 3.188, 20.828], [0.387, 0.473, 18.555], [0.488, 6.972, 22.219], [2.236, 9.556, 21.121], [3.989, 5.711, 20.639], [7.587, 0.787, 14.91], [9.358, 0.242, 14.059], [0.533, 7.683, 17.482], [7.48, 1.722, 22.219], [9.24, 8.118, 22.65], [6.259, 5.455, 12.478], [4.5, 8.553, 16.947], [7.211, 2.564, 17.672], [5.051, 0.242, 15.168], [2.489, 9.655, 14.454], [0.038, 2.433, 12.08], [0.391, 4.616, 17.016], [5.624, 7.754, 15.271], [7.953, 10.187, 11.366], [2.9, 1.369, 14.221], [5.746, 1.619, 15.51], [2.224, 7.298, 13.809], [0.3, 1.277, 15.37], [9.271, 1.813, 18.845], [9.275, 7.443, 15.574], [1.331, 0.043, 13.937], [6.505, 5.322, 13.941], [6.855, 1.599, 12.95], [3.687, 4.11, 13.718]]}, "structure_after_r2SCAN": {"cell_angstrom": [10.5, 10.5, 28.0], "elements": "Si Si O O O Si O Si Si O O Si O O Si O O O O O O Si O O Si Si Si Si O O O Si O O O O Si O Si O O O O O Si O O O Si O O Si O Si O O Si O O O Si O Si O O O O O Si O Si O O O O Hf O Hf O Hf O O Hf O Hf Hf O O Hf O O O Hf O Hf O Hf O O O Hf O Hf O Hf Hf O Hf O O O O O O O O O O O O Hf O O O O Hf Hf O O Hf O O O Hf Hf Hf O Hf O O Hf O O O O Be Be Be O Sc O Be O Be Sc O O O Be O O", "tags": "01101100010001111011011010111101100111011111110010010011101000001100010021211111222212222112121221111122111221211121212122121212122221222111221111111111111111111", "positions_angstrom": [[5.265, 9.789, 6.405], [7.512, 5.792, 9.389], [6.74, 3.954, 14.404], [4.364, 3.748, 6.81], [8.565, 5.39, 10.538], [0.589, 4.779, 13.18], [2.082, 4.79, 7.461], [4.171, 7.804, 8.419], [0.012, 1.104, 7.132], [3.465, 9.72, 12.122], [4.382, 6.175, 8.138], [0.307, 8.926, 6.141], [2.952, 1.602, 7.615], [0.751, 3.178, 13.238], [8.85, 8.764, 11.375], [6.382, 9.763, 14.68], [5.261, 7.915, 12.138], [5.263, 8.869, 7.783], [9.691, 3.108, 11.113], [8.435, 5.076, 16.436], [6.665, 4.502, 8.931], [3.758, 8.2, 11.572], [1.786, 2.932, 9.348], [0.81, 10.486, 6.244], [8.876, 6.033, 15.119], [8.231, 9.89, 6.378], [0.17, 10.388, 12.782], [6.482, 6.962, 11.687], [9.767, 5.203, 14.058], [0.43, 0.95, 11.663], [0.596, 0.721, 8.63], [5.967, 8.446, 17.857], [0.446, 5.298, 11.638], [3.448, 6.298, 5.77], [4.139, 8.991, 5.479], [7.851, 7.737, 12.114], [3.946, 0.609, 11.437], [7.41, 2.05, 10.156], [2.056, 1.378, 8.948], [10.201, 8.932, 12.272], [9.334, 8.237, 9.947], [7.42, 6.484, 14.52], [6.468, 6.838, 10.072], [3.87, 1.672, 12.723], [9.948, 4.542, 10.531], [5.504, 0.444, 11.021], [1.498, 8.148, 5.35], [10.365, 4.466, 8.937], [7.058, 0.917, 11.261], [6.758, 9.815, 5.719], [2.825, 8.132, 7.56], [6.267, 3.15, 9.754], [8.307, 6.558, 8.23], [2.994, 7.885, 5.953], [3.855, 8.116, 9.962], [2.99, 0.795, 10.148], [3.462, 5.417, 14.597], [8.932, 0.849, 6.769], [2.581, 7.397, 12.244], [9.318, 9.075, 5.452], [3.603, 5.219, 7.03], [0.397, 2.699, 7.022], [4.455, 2.186, 7.417], [5.073, 0.924, 6.58], [5.462, 3.421, 11.126], [3.112, 5.305, 16.173], [5.297, 2.321, 8.816], [10.45, 8.149, 7.559], [1.056, 3.74, 8.131], [4.404, 6.685, 14.382], [9.045, 8.014, 8.389], [8.076, 9.159, 7.811], [2.49, 5.702, 22.396], [3.734, 0.064, 14.833], [9.486, 5.702, 22.392], [9.433, 8.614, 16.976], [2.902, 7.016, 18.221], [4.329, 5.533, 18.234], [5.819, 7.152, 18.821], [7.816, 0.772, 18.36], [9.479, 2.893, 22.452], [2.485, 0.452, 22.402], [0.737, 1.744, 22.03], [0.741, 0.49, 20.446], [9.541, 3.331, 17.248], [9.492, 9.581, 20.932], [9.491, 0.453, 22.404], [0.736, 3.216, 20.644], [4.238, 6.992, 22.028], [5.789, 5.621, 16.681], [6.126, 4.538, 18.842], [5.987, 8.142, 22.455], [7.558, 5.978, 18.286], [5.983, 0.451, 22.388], [2.566, 8.56, 17.016], [7.746, 0.485, 20.446], [2.489, 4.329, 20.924], [9.402, 4.631, 18.827], [2.459, 4.498, 18.727], [0.905, 2.173, 17.233], [6.086, 3.6, 16.36], [6.245, 9.815, 18.666], [9.483, 4.327, 20.926], [7.724, 5.738, 20.446], [0.706, 6.021, 18.339], [2.415, 3.49, 16.791], [8.208, 10.42, 16.57], [5.981, 4.332, 20.928], [2.49, 2.894, 22.453], [7.271, 7.934, 16.968], [2.488, 8.144, 22.454], [2.319, 9.882, 18.55], [2.372, 2.258, 15.182], [9.218, 2.265, 15.521], [7.742, 8.462, 20.643], [9.464, 9.811, 18.778], [5.983, 5.7, 22.406], [9.29, 7.074, 18.377], [4.226, 0.483, 20.441], [4.348, 3.317, 17.253], [5.989, 9.573, 20.925], [5.98, 2.892, 22.453], [0.458, 10.154, 16.524], [4.239, 8.458, 20.635], [1.899, 5.643, 13.911], [4.233, 1.742, 22.022], [5.492, 3.067, 13.026], [4.235, 3.206, 20.627], [2.326, 8.277, 14.882], [7.737, 6.991, 22.03], [0.741, 8.462, 20.633], [0.742, 5.739, 20.441], [7.73, 3.212, 20.633], [0.624, 0.516, 18.367], [0.741, 6.996, 22.024], [2.49, 9.58, 20.926], [4.242, 5.735, 20.444], [7.781, 0.867, 14.763], [9.506, 0.335, 13.875], [0.794, 7.73, 17.287], [7.733, 1.746, 22.024], [9.493, 8.142, 22.456], [6.332, 5.523, 12.388], [4.746, 8.53, 16.779], [7.388, 2.531, 17.426], [5.225, 0.262, 14.963], [2.671, 9.627, 14.226], [0.182, 2.409, 11.965], [0.607, 4.667, 16.836], [5.911, 7.754, 15.112], [8.076, 10.183, 11.216], [3.141, 1.381, 14.166], [5.831, 1.733, 15.144], [2.178, 7.287, 13.679], [0.512, 1.324, 15.194], [9.482, 1.834, 18.659], [9.556, 7.44, 15.41], [1.461, 0.018, 13.803], [6.837, 5.319, 13.756], [7.047, 1.567, 12.786], [4.082, 4.068, 14.024]]}, "run_times": ["melt and quench of 2 cells with the learned potential PET-MAD, 64 runs (161 atoms): 1,920 to 4,810 s each on 4 vCPUs (AMD EPYC, Intel Xeon).", "r²SCAN relaxation, 128 runs (161 atoms): 111 to 1,269 s each on 16 vCPUs (AMD EPYC, Intel Xeon).", "HSE06 single point, 4 runs (161 atoms): 605 to 812 s each on 16 vCPUs (AMD EPYC, Intel Xeon)."]}